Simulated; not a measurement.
{"formula": "ScPdAg", "space_group": "Cmcm", "property": "relaxed structure and formation energy", "method": {"name": "r²SCAN", "program": "dft", "known_error": "On alloys and other crystals with few anions or none in our tests, it missed measured formation enthalpies by 0.05 eV per atom and volumes by 1.5% on average. Its competing phases and elements may have used any of our builds. Put on one zero, their energies agreed within 0.13 meV per atom in nine of ten, but about one magnetic run in fifty ended in another state."}, "notes": ["A learned potential took the relaxation's first steps, and DFT finished it. No distortion of lower symmetry was looked for, except any that an order of spins or orbitals brings, so the crystal may be unstable against one.", "The hull is built from a list of measured and predicted phases of these elements, in the same method. Most of those were relaxed by a learned potential and then loosely by DFT, which in a few left the potential's cell as it was.", "In our tests the cohesive energies of 22 transition metals missed by 0.4 eV per atom on average, and a compound carries its elements' errors in proportion.", "The states at the Fermi level are averaged over about 0.1 eV.", "The formation energy is relative to hcp Sc (ferromagnetic in r²SCAN, unlike the real metal; the moments lower that metal by about 40 meV per Sc atom), fcc Pd (ferromagnetic in r²SCAN, unlike the real metal; the moments lower that metal by about 10 meV per Pd atom) and fcc Ag.", "Our list of phases has no other structure of this formula, so none was compared."], "values": {"formation_energy_eV_per_atom": -0.605, "energy_above_hull_meV_per_atom": 8, "cohesive_energy_eV_per_atom": 4.27, "band_gap_eV": 0.0, "states_at_fermi_level_per_eV_per_atom": 0.51, "unenhanced_sommerfeld_coefficient_mJ_per_K2_per_mol_of_atoms": 1.21, "density_g_per_cm3": 8.21, "volume_Å3_per_atom": 17.48, "magnetic_order": "none", "dimensions_of_bonding": 3, "is_polar": false, "nearest_neighbours_Å": {"Ag–Ag": 2.79, "Sc–Pd": 2.79}, "neighbours": {"Sc": "6 Pd (4 at 2.79 and 2 at 2.85 Å), 4 Ag (2 at 2.94 and 2 at 2.99 Å) and 4 Sc (2 at 3.25 and 2 at 3.57 Å)", "Pd": "6 Sc (4 at 2.79 and 2 at 2.85 Å), 4 Ag (2 at 2.92 and 2 at 3.33 Å) and 2 Pd at 2.93 Å", "Ag": "4 Ag at 2.79 Å, 4 Pd (2 at 2.92 and 2 at 3.33 Å) and 4 Sc (2 at 2.94 and 2 at 2.99 Å)"}, "lowest_mixture_of_other_formulas": [{"formula": "Sc3Pd4", "space_group": "R-3", "share_of_atoms": 0.583, "formation_energy_eV_per_atom": -0.918, "structure_is_by_analogy": true}, {"formula": "ScAg4", "space_group": "I4/m", "share_of_atoms": 0.417, "formation_energy_eV_per_atom": -0.187, "structure_is_from": "the Materials Project"}], "energy_above_that_mixture_meV_per_atom": 8}, "structure": {"cell": {"a": 3.569, "b": 13.747, "c": 4.275}, "sites": [["Sc", "4c", 0, 0.0891, 0.25], ["Pd", "4c", 0, 0.4272, 0.25], ["Ag", "4c", 0, 0.7588, 0.25]], "relaxed_in": "r²SCAN", "before_relaxation": {"source": "a calculated one from the Alexandria database", "space_group": "Cmcm", "cell": {"a": 3.545, "b": 13.869, "c": 4.375}, "sites": [["Sc", "4c", 0, 0.0888, 0.25], ["Pd", "4c", 0, 0.4287, 0.25], ["Ag", "4c", 0, 0.7601, 0.25]]}}, "notes_on_the_results": {"notes": ["No lower state came from starting with parallel or opposed spins."]}, "run_times": {"relaxation_and_ground_state": ["The learned potential PET-MAD, first guess at the structure, which DFT may not use (6 atoms): 13 s on 4 vCPUs (AMD EPYC).", "r²SCAN single point, 9 runs: from 8 s (6 atoms, 336 k-points, light settings) to 24 s (12 atoms, 168 k-points, spin-polarised, light settings) on 4 vCPUs (AMD EPYC), summing to 2.2 min.", "r²SCAN single point, 2 runs (12 atoms, 168 k-points, spin-polarised, light settings): 11 to 13 s each on 16 vCPUs (AMD EPYC).", "r²SCAN relaxation, 2 runs (6 atoms): 12 s (450 k-points, 8 steps) and 13 s (900 k-points, 6 steps) on 16 vCPUs (AMD EPYC).", "r²SCAN single point with band energies (6 atoms, 450 k-points, bands at 351 k-points): 8 s on 16 vCPUs (AMD EPYC).", "Together these used 25 vCPU-minutes."]}}